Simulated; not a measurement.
{"formula": "TaVO4", "space_group": "I4_1md", "property": "a calculation that gave no result", "of": {"calculation": "piezoelectricity"}, "method": {"name": "piezoelectricity, for the crystal as relaxed in r²SCAN+U (U = 1 eV on V)", "program": "dft"}, "notes": ["The remaining notes are on the crystal's structure and ground state.", "In our tests on oxides, the gap in r²SCAN with a U missed measured ones by 0.5 eV on average, and was about as often too wide as too narrow.", "r²SCAN+U can choose the wrong magnetic order, or give one to a crystal that really has none."], "structure": {"cell": {"a": 6.614, "c": 6.09}, "sites": [["Ta", "4a", 0, 0, 0], ["V", "4a", 0, 0, 0.4882], ["O", "8b", 0, 0.2991, 0.4809], ["O", "8b", 0, 0.3022, 0.9948]], "relaxed_in": "r²SCAN+U (U = 1 eV on V)", "starting_structure": "a calculated one from the Materials Project"}, "ground_state": {"method": "r²SCAN+U", "program": "dft", "energy_above_hull_meV_per_atom": 0, "magnetic_order": "ferromagnetic"}, "notes_on_the_results": {"notes": ["Under a small strain the magnetic atoms' orbitals changed their filling, so the response couldn't be followed.", "Perturbation theory here doesn't take r²SCAN+U with spin, so this calculation relaxes the crystal again and works in PBEsol, with its own U on most open d or f shells."]}, "run_times": {"this_calculation": ["PBEsol+U single point, 5 runs (12 atoms, spin-polarised): from 8 s (45 k-points, light settings) to 43 s (7×7×7 k-mesh) on 4 vCPUs (Intel Xeon), summing to 94 s.", "PBEsol+U search for the lowest filling of the orbitals, 2 runs (12 atoms, 3×3×3 k-mesh, spin-polarised, light settings): 10 to 44 s each on 4 vCPUs (Intel Xeon).", "PBEsol+U relaxation (12 atoms, 4×4×4 k-mesh, spin-polarised, 6 steps): 73 s on 4 vCPUs (Intel Xeon).", "PBEsol+U single point with band energies, 3 runs (12 atoms, 7×7×7 k-mesh, spin-polarised): from 66 s (bands at 44 k-points) to 82 s (bands at 62 k-points) on 4 vCPUs (Intel Xeon), summing to 3.7 min.", "PBEsol+U DFPT Γ-point phonons, permittivity and Born charges with their ground state (12 atoms, 192 k-points, 384-point k-mesh for the field's response in a reduced basis, spin-polarised): 3.0 min on 16 vCPUs (AMD EPYC).", "PBEsol+U single point with Berry-phase polarisation, 2 runs (12 atoms, 6×6×6 k-mesh, spin-polarised): 73 s to 2.4 min each on 4 vCPUs (Intel Xeon).", "Together these used 92 vCPU-minutes."]}}